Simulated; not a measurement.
{"formula": "MnRuPdAl", "space_group": "F-43m", "property": "magnetic ground state among collinear orders", "method": {"name": "r²SCAN", "program": "dft", "known_error": "On metals of V to Ni other than oxides and halides in our tests, it told rightly whether a magnet has a net moment or is an antiferromagnet in 82 of 96, made strong magnets' net moments 14% too large on average, and gave moments to 13 of 22 that have no magnetic order. Its competing phases and elements may have used any of our builds. Put on one zero, their energies agreed within 0.13 meV per atom in nine of ten, but about one magnetic run in fifty ended in another state."}, "notes": ["The moments are spins alone, and a site's is that within a sphere whose radius is about 0.4 of its atom's shortest bond.", "Plain r²SCAN's moments in the antiferromagnetic metals that we tested were about right where the measured ones are large, but 1 to 2 μB too high where those are about 2 μB or less. Plain r²SCAN also gives moments, small or large, to many metals that have no magnetic order."], "caution": "Some of these results are doubtful; see the notes after them.", "structure": {"cell": {"a": 6.052}, "sites": [["Mn", "4a", 0, 0, 0], ["Ru", "4c", 0.25, 0.25, 0.25], ["Pd", "4d", 0.75, 0.75, 0.75], ["Al", "4b", 0.5, 0.5, 0.5]], "relaxed_in": "r²SCAN", "starting_structure": "a calculated one from the Alexandria database"}, "values": {"magnetic_order": "antiferromagnetic", "kind_of_order_is_decided_in_this_method": true, "net_moment_μB_per_formula_unit": 0.0, "site_moments_μB": {"Mn": [3.83, -3.83], "Ru": [0.03, -0.03], "Pd": [0.11, -0.11]}, "list_of_orders": [{"order": "the ground state's order (spins opposed in half of the Mn–Mn pairs at 4.28 Å and all at 6.05 Å)", "energy_meV_per_magnetic_atom": -27}, {"order": "spins opposed in 2/3 of the Mn–Mn pairs at 4.28 Å and 1/3 at 6.05 Å", "energy_meV_per_magnetic_atom": -0.9}, {"order": "parallel spins", "energy_meV_per_magnetic_atom": 0}, {"order": "spins opposed in 2/3 of the Mn–Mn pairs at 4.28 Å and none at 6.05 Å", "energy_meV_per_magnetic_atom": 15.7}]}, "ground_state": {"method": "r²SCAN", "program": "dft", "energy_above_hull_meV_per_atom": 76}, "notes_on_the_results": {"notes": ["By their coarse meshes of k-points, the list's energies can be several meV off.", "Spins are opposed in half of the Mn–Mn pairs at 4.28 Å and in all at 6.05 Å. The spins form alternating (111) layers, 3.5 Å apart.", "This is the lowest state found from four collinear starts. The list's distances and energies, per Mn, are from rougher runs with fewer k-points, on the structure relaxed from parallel spins. With the two compared states relaxed and with the full k-points, this state lies 28 meV per Mn below parallel spins.", "In its magnetic order, a distortion shifts atoms by up to 0.01 Å, which is averaged out in the structure that is given."]}}